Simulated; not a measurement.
{"formula": "YAl2", "space_group": "Fd-3m", "property": "the elastic constants, and the bulk, shear and Young's moduli", "method": {"name": "small strains, starting from the crystal as relaxed in rVV10", "program": "VASP 6.6.1", "run_in": "rVV10", "as_run": ["VASP strained the relaxed crystal, in rVV10."], "in_general": "The cell is strained slightly along each independent direction, its atoms are relaxed, and the elastic constants are read from the stresses, in the ground state's own method and magnetic order. The moduli are Hill's means for a dense polycrystal at 0 K. They say how a perfect crystal gives at first, and nothing of when it yields or breaks. Our DFT code, VASP or ABINIT gives the forces and stresses, and our own scripts fit the constants to them. Outside our DFT code they also relax the atoms, and they correct VASP's stress for its cutoff."}, "notes": ["VASP strained the relaxed crystal, in rVV10."], "structure": {"origin_choice": 2, "cell": {"a": 7.867}, "sites": [["Y", "8a", 0.125, 0.125, 0.125], ["Al", "16d", 0.5, 0.5, 0.5]], "relaxed_in": "rVV10", "starting_structure": "a calculated one from the Materials Project"}, "values": {"bulk_modulus_in_GPa": 82, "shear_modulus_in_GPa": 63, "Young's_modulus_in_GPa": 150}, "notes_on_the_results": {"notes": ["Elastic constants in GPa (atoms relaxed under strains of about 2%): C₁₁ = 176, C₁₂ = 34.8, C₄₄ = 57.7.", "A polycrystal, by Hill's mean: bulk modulus 81.9 GPa, shear modulus 62.6 GPa, Young's modulus 150 GPa, Poisson's ratio 0.20."]}, "run_times": {"this_calculation": ["The learned potential PET-OMat, finite-difference Hessian to precondition DFT's relaxation, 2 runs (6 atoms): 9 s each on 4 vCPUs (AMD EPYC).", "VASP, rVV10 relaxation in a fixed cell for the elastic constants, 2 runs (6 atoms, 12×12×12 k-mesh): 5.2 min (3 steps) and 12 min (4 steps) on 16 vCPUs.", "Together these used 4.6 vCPU-hours."]}}